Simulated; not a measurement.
{"series": "Ions by the loss of NH3 from MF4(NH3), in the gas", "what_changes": "the central atom, M", "about": "These values are gathered from the members' own records, and the series may have further members that aren't given here. A pair of members is compared in the methods that have both. The methods disagree on it if two put it in opposite orders, each by more than any stated margin, and it's otherwise too close to tell if one is within that margin. Signs are counted likewise. A percentage is null where the mean size is within the margin. Agreement between methods doesn't show that they're right.", "quantities": [{"quantity": "the threshold at 0 K of dissociative ionisation, in eV", "methods_and_checks": ["A threshold is the least energy that an electron has to bring for the parts at rest, with no barrier or resonance calculated, and a negative one means that the step gives out energy. Single points in PySCF, in a triple-zeta basis with diffuse functions (quadruple zeta for CCSD(T)), on ωB97X-D3(BJ) structures, with a shared spin–orbit shift and, unless the value is vertical, zero-point energy. A member may never have been made. Each ion has the lowest form that any start reached. Other isomers weren't searched for, and may lie lower. The check that follows covers only the members that are marked as within it. On 16 measured thresholds of dissociative ionisation (of halomethanes, three hydrides and three carbonyls), ωB97M-V is off by a mean of 0.25 eV (2.1%), which passes the limit of 3% that was set beforehand, as do its trends."], "members": [{"member": "e⁻ + TiF4(NH3) → TiF4⁺ + NH3 + 2 e⁻", "ωB97M-V": 15.13, "PBE0-D3(BJ)": 15.04, "r²SCAN-D4": 15.08, "B2GP-PLYP-D3(BJ)": 15.17, "CCSD(T)": 15.27}, {"member": "e⁻ + ZrF4(NH3) → ZrF4⁺ + NH3 + 2 e⁻", "ωB97M-V": 14.76, "PBE0-D3(BJ)": 14.57, "r²SCAN-D4": 14.4, "B2GP-PLYP-D3(BJ)": 15.02, "CCSD(T)": 15.1}, {"member": "e⁻ + HfF4(NH3) → HfF4⁺ + NH3 + 2 e⁻", "ωB97M-V": 15.06, "PBE0-D3(BJ)": 14.85, "r²SCAN-D4": 14.73, "B2GP-PLYP-D3(BJ)": 15.31, "CCSD(T)": 15.36}, {"member": "e⁻ + SiF4(NH3) → SiF4⁺ + NH3 + 2 e⁻", "note": "ωB97M-V is 0.38 eV from CCSD(T) for this value, so the main value is unsure.", "ωB97M-V": 15.44, "PBE0-D3(BJ)": 15.3, "r²SCAN-D4": 15.07, "B2GP-PLYP-D3(BJ)": 15.64, "CCSD(T)": 15.82}, {"member": "e⁻ + GeF4(NH3) → GeF4⁺ + NH3 + 2 e⁻", "ωB97M-V": 15.41, "PBE0-D3(BJ)": 15.25, "r²SCAN-D4": 15.08, "B2GP-PLYP-D3(BJ)": 15.63, "CCSD(T)": 15.74}, {"member": "e⁻ + SnF4(NH3) → SnF4⁺ + NH3 + 2 e⁻", "ωB97M-V": 15.2, "PBE0-D3(BJ)": 15.02, "r²SCAN-D4": 14.85, "B2GP-PLYP-D3(BJ)": 15.42, "CCSD(T)": 15.52}], "agreement": {"margin": 0.05, "all methods": {"on_each_member's_sign": {"agree": 6, "disagree": 0}, "on_each_pair's_order": {"agree": 10, "disagree": 2, "too_close_to_tell": 3}}, "PBE0-D3(BJ) against ωB97M-V": {"on_each_member's_sign": {"agree": 6, "disagree": 0}, "on_each_pair's_order": {"agree": 13, "disagree": 0, "too_close_to_tell": 2}, "mean_difference": -0.162, "mean_absolute_difference_as_percent_of_the_mean_size": 1.1, "mean_absolute_difference_in_changes_between_members_as_percent_of_their_mean_size": 17.0}, "r²SCAN-D4 against ωB97M-V": {"on_each_member's_sign": {"agree": 6, "disagree": 0}, "on_each_pair's_order": {"agree": 11, "disagree": 1, "too_close_to_tell": 3}, "mean_difference": -0.298, "mean_absolute_difference_as_percent_of_the_mean_size": 2.0, "mean_absolute_difference_in_changes_between_members_as_percent_of_their_mean_size": 37.8}, "B2GP-PLYP-D3(BJ) against ωB97M-V": {"on_each_member's_sign": {"agree": 6, "disagree": 0}, "on_each_pair's_order": {"agree": 13, "disagree": 1, "too_close_to_tell": 1}, "mean_difference": 0.198, "mean_absolute_difference_as_percent_of_the_mean_size": 1.3, "mean_absolute_difference_in_changes_between_members_as_percent_of_their_mean_size": 27.7}, "CCSD(T) against ωB97M-V": {"on_each_member's_sign": {"agree": 6, "disagree": 0}, "on_each_pair's_order": {"agree": 13, "disagree": 1, "too_close_to_tell": 1}, "mean_difference": 0.302, "mean_absolute_difference_as_percent_of_the_mean_size": 2.0, "mean_absolute_difference_in_changes_between_members_as_percent_of_their_mean_size": 29.4}}}, {"quantity": "the threshold at 0 K of dissociative attachment, with the electron on what remains, in eV", "methods_and_checks": ["A threshold is the least energy that an electron has to bring for the parts at rest, with no barrier or resonance calculated, and a negative one means that the step gives out energy. Single points in PySCF, in a triple-zeta basis with diffuse functions (quadruple zeta for CCSD(T)), on ωB97X-D3(BJ) structures, with a shared spin–orbit shift and, unless the value is vertical, zero-point energy. A member may never have been made. Each ion has the lowest form that any start reached. Other isomers weren't searched for, and may lie lower. Thresholds of attachment aren't checked against measurements."], "members": [{"member": "e⁻ + TiF4(NH3) → TiF4⁻ + NH3", "ωB97M-V": -1.01, "PBE0-D3(BJ)": -0.83, "r²SCAN-D4": -0.39, "B2GP-PLYP-D3(BJ)": -0.86, "CCSD(T)": -0.84}, {"member": "e⁻ + ZrF4(NH3) → ZrF4⁻ + NH3", "ωB97M-V": 0.4, "PBE0-D3(BJ)": 0.37, "r²SCAN-D4": 0.36, "B2GP-PLYP-D3(BJ)": 0.44, "CCSD(T)": 0.42}, {"member": "e⁻ + HfF4(NH3) → HfF4⁻ + NH3", "ωB97M-V": 0.65, "PBE0-D3(BJ)": 0.57, "r²SCAN-D4": 0.57, "B2GP-PLYP-D3(BJ)": 0.65, "CCSD(T)": 0.62}, {"member": "e⁻ + SiF4(NH3) → SiF4⁻ + NH3", "ωB97M-V": 0.68, "PBE0-D3(BJ)": 0.57, "r²SCAN-D4": 0.56, "B2GP-PLYP-D3(BJ)": 0.69, "CCSD(T)": 0.77}, {"member": "e⁻ + GeF4(NH3) → GeF4⁻ + NH3", "ωB97M-V": -0.78, "PBE0-D3(BJ)": -0.77, "r²SCAN-D4": -0.78, "B2GP-PLYP-D3(BJ)": -0.67, "CCSD(T)": -0.56}, {"member": "e⁻ + SnF4(NH3) → SnF4⁻ + NH3", "ωB97M-V": -1.3, "PBE0-D3(BJ)": -1.31, "r²SCAN-D4": -1.32, "B2GP-PLYP-D3(BJ)": -1.28, "CCSD(T)": -1.16}], "agreement": {"margin": 0.05, "all methods": {"on_each_member's_sign": {"agree": 6, "disagree": 0}, "on_each_pair's_order": {"agree": 13, "disagree": 1, "too_close_to_tell": 1}}, "PBE0-D3(BJ) against ωB97M-V": {"on_each_member's_sign": {"agree": 6, "disagree": 0}, "on_each_pair's_order": {"agree": 14, "disagree": 0, "too_close_to_tell": 1}, "mean_difference": -0.00667, "mean_absolute_difference_as_percent_of_the_mean_size": 8.7, "mean_absolute_difference_in_changes_between_members_as_percent_of_their_mean_size": 10.8}, "r²SCAN-D4 against ωB97M-V": {"on_each_member's_sign": {"agree": 6, "disagree": 0}, "on_each_pair's_order": {"agree": 13, "disagree": 1, "too_close_to_tell": 1}, "mean_difference": 0.06, "mean_absolute_difference_as_percent_of_the_mean_size": 18.3, "mean_absolute_difference_in_changes_between_members_as_percent_of_their_mean_size": 24.7}, "B2GP-PLYP-D3(BJ) against ωB97M-V": {"on_each_member's_sign": {"agree": 6, "disagree": 0}, "on_each_pair's_order": {"agree": 14, "disagree": 0, "too_close_to_tell": 1}, "mean_difference": 0.055, "mean_absolute_difference_as_percent_of_the_mean_size": 6.8, "mean_absolute_difference_in_changes_between_members_as_percent_of_their_mean_size": 6.7}, "CCSD(T) against ωB97M-V": {"on_each_member's_sign": {"agree": 6, "disagree": 0}, "on_each_pair's_order": {"agree": 14, "disagree": 0, "too_close_to_tell": 1}, "mean_difference": 0.102, "mean_absolute_difference_as_percent_of_the_mean_size": 13.9, "mean_absolute_difference_in_changes_between_members_as_percent_of_their_mean_size": 10.9}}}]}